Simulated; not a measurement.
{"formula": "Sc2TiS4", "space_group": "C2/m", "property": "electric field gradients and quadrupole couplings", "method": {"name": "r²SCAN", "program": "dft", "known_error": "In our tests on 74 crystals, none a known magnet or with a U, 83 quadrupole couplings lay typically 10% from the measured ones, but small ones can be far off, and in four salts with nearly degenerate d orbitals Fe's Mössbauer splittings were mostly 1.6 to 3 times too large."}, "notes": ["The gradients are for atoms at rest. Vzz is the tensor's principal value of largest size. A coupling is the size of eQVzz/h, for the isotope's tabulated quadrupole moment Q (Stone, IAEA, INDC(NDS)-0833, 2021). A site's number counts its element's sites in the structure's order.", "The gradients are those of the magnetic state, whose order, uneven filling of the orbitals or slight distortion can give a site a gradient or an asymmetry that the structure's symmetry forbids. Where it makes a site's atoms differ, the largest is given. An NQR line leaves out the hyperfine field of that order, which would split it.", "The remaining notes are on the crystal's structure and ground state.", "r²SCAN can choose the wrong magnetic order, or give one to a crystal that really has none."], "caution": "Some of these results are doubtful; see the notes after them.", "values": {"sites": {"Sc": {"Vzz_1e21_V_per_m2": -0.66, "asymmetry": 0.32, "Vzz_axis": "at 51° to its shortest bond (to S)", "isotope": "45Sc", "quadrupole_coupling_size_MHz": 3.52, "highest_NQR_line_MHz": 0.746}, "Ti": {"Vzz_1e21_V_per_m2": -4.21, "asymmetry": 0.5, "isotope": "49Ti", "quadrupole_coupling_size_MHz": 25.2, "highest_NQR_line_MHz": 5.25}, "S1": {"Vzz_1e21_V_per_m2": 1.7, "asymmetry": 0.92, "isotope": "33S", "quadrupole_coupling_size_MHz": 2.86, "highest_NQR_line_MHz": 1.62}, "S2": {"Vzz_1e21_V_per_m2": -2.36, "asymmetry": 0.24, "isotope": "33S", "quadrupole_coupling_size_MHz": 3.96, "highest_NQR_line_MHz": 2.0}}}, "structure": {"cell": {"a": 13.481, "b": 3.652, "c": 6.449, "beta": 119.24}, "sites": [["Sc", "4i", 0.2645, 0, 0.2524], ["Ti", "2a", 0, 0, 0], ["S", "4i", 0.1206, 0, 0.8025], ["S", "4i", 0.3691, 0, 0.7181]], "relaxed_in": "r²SCAN", "starting_structure": "a calculated one from the Alexandria database"}, "ground_state": {"method": "r²SCAN", "program": "dft", "energy_above_hull_meV_per_atom": 56, "magnetic_order": "antiferromagnetic"}, "notes_on_the_results": {"notes": ["Where the asymmetry is near 1, Vzz's sign and axis say little.", "The remaining notes are on the crystal's structure and ground state.", "Without a U, the gap in r²SCAN of a compound with moments on an open d shell can be several times too narrow."]}, "run_times": {"this_property": ["r²SCAN single point with electric field gradients (14 atoms, 180 k-points, spin-polarised): 42 s on 16 vCPUs (Intel Xeon)."]}}